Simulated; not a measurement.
{"subject": "A step of wet etching: the Si–Br bond of SiH₃–Br, attacked in water by water, with 3 further water molecules", "context": "The molecule can be a dissolved product of etching. The etchant is met in rinses and every aqueous bath. Clusters and etchants are crossed systematically, so this needn't be a workable etch, and one step's rate isn't a film's etch rate.", "cluster_smiles": "[SiH3:1][Br:2]", "etchant_smiles": "[OH2:3]", "numbered_atoms": "1 is the centre, 2 leaves it, and 3 or an atom like it attacks. Protons on N, O, S and halogens are free to move, so the names are of the starting forms.", "total_charge": 0, "method": {"search": "A learned potential (OrbMol-v2), with a correction for the solvent that we fitted to DFT, searched at random for the complexes, intermediates and saddles, with protons passing directly or by way of the other molecules. It kept only paths on which the named etchant breaks the named bond, though a water may bind the centre too, and which leave the cluster's other bonds whole. So an attack by another of the molecules, on another bond or on a capping group may be faster. Most of that search ran on a quicker network that we taught to copy the potential, which then refined the lowest. All structures are closed shells, so no path by way of radicals, or of the solid's own electrons and holes, was searched.", "structures_and_vibrations": "B3LYP-D4 in PySCF, in a C-PCM continuum of water with SMD's radii (but at least 2 Å for metals), then converged the lowest candidates, followed each saddle downhill to both its ends by relaxations in short steps, and gave the vibrations, by differences of its forces. Its basis is def2-SVP on H to F, and def2-TZVP on heavier atoms without the main groups' f functions, with diffuse functions on N, chalcogens and halogens. Every structure, vibration and energy here is from DFT or beyond. ", "energies": "Final energies are single points by PySCF, in the def2-TZVPD basis with density fitting, in SMD's continuum of water at 25 °C, with SMD18's radii for Br and I and at least 2 Å for each metal. Elements past Kr have def2's scalar-relativistic core potentials, and there is no other relativity, no spin–orbit coupling and no counterpoise correction. The second continuum is C-PCM, with 1.2 times the van der Waals radii (1.32 Å for H, and at least 2.4 Å for metals) and no surface tensions. The values in a vacuum are on the same structures. There most ions with two or more negative charges don't bind their last electrons, which only the basis holds in. CCSD(T) is a composite estimate of its basis limit in a vacuum, with ωB97M-V's solvation energy added: Hartree–Fock in quadruple zeta, MP2's correlation extrapolated from triple and quadruple zeta (both by PySCF), and Psi4's DLPNO-CCSD(T) less its local MP2 in triple zeta, with its normal cut-offs, but for a tight one on pairs and looser ones on triples. The bases are jun-cc-pV(n+d)Z for H, B to F and Al to Cl, cc-pwCVnZ for the d block, and aug-cc-pwCVnZ less its highest diffuse shell for the heavier p block, with core potentials from Cu on. The d block's outer cores and the heavier p block's d shells are correlated, and other cores are frozen. On 14 small reactions of ours, the local approximation was 0.014 eV (0.6% of their mean size) from canonical CCSD(T) on average, and at most 0.04 eV (3%), and bound every complex a little too weakly.", "charges_and_bond_orders": "Charges, Wiberg's bond orders (both in intrinsic atomic orbitals) and frontier levels are ωB97M-V's in SMD. Atoms are numbered by their lines in that point's own structure, and angles are in degrees.", "free_energies": "A free energy adds to each method's energy the zero-point and thermal terms of a rigid rotor and harmonic oscillator, with Grimme's free-rotor entropy for soft modes, at 1 mol/L. Each state is the lowest arrangement that was found for it, with no symmetry number or entropy of conformers, so values are for one bond. Changes of conformer and of hydrogen bonds, the moves of protons away from an intermediate's centre or within the reactants' and products' complexes, and a metal's uptake of water are all taken to be fast.", "barriers_and_rates": "The barrier is the largest rise in free energy along the path, from the separate reactants, their complex, or any intermediate that is reached before that rise's top. B3LYP-D4, with estimated thermal terms, judges which minima off the path are so reached. But where such a minimum seemed deep enough to raise the barrier, and its way in lay within about 30 kJ/mol of that top, ωB97M-V at 25 °C settles it for all methods. Every method's barrier is along the path that is lowest by ωB97M-V, which needn't be its own lowest. Rates are Eyring's, with no tunnelling or recrossing. The continuum is that of pure water at 25 °C at every temperature, which is a rough stand-in for a hot or concentrated bath, and its own entropy is counted in the energy. Bringing molecules together costs a gas's entropy here, so a barrier from the separate reactants probably grows too fast with temperature, by roughly 15 kJ/mol in 100 K, and these rates give no reliable activation energy."}, "known_errors": "These calculations missed their check against measurements, in every method. On 31 measured rates of molecules in water, ωB97M-V's barriers are 13 kJ/mol (17%) off on average, which is over a hundredfold in rate. It orders 49 of 53 clearly different pairs of molecules' rates rightly, but its differences are about as far off as the measured ones are large. Against 19 etch rates of Si, Ge and their compounds, each taken as one site's barrier, it's 27 kJ/mol (30%) off, and orders only 16 of 21 clear pairs rightly, so it doesn't predict selectivities. Its 22 activation energies are 30 kJ/mol (51%) too low on average. No molecule tested an oxidation, fluoride's attack on Si, or any bond of Si or Ge but Si–O, and nothing tested HfO₂, ZrO₂, a low-k film or any III–V compound but AlN. In our own tests, three new searches in place of the one, with an earlier and less thorough way of following them up, moved 102 barriers by 4 kJ/mol (6%) on average, 13 of them by over 10, and by at most 26. Converging and vibrating the structures again in a triple-zeta basis on every atom moved 21 smaller cases' barriers by 1.2 kJ/mol (1.4%) on average, and by at most 4. The forces leave out the grid's response. Adding it, on a finer grid, moved 34 structures' free energies by 0.3 kJ/mol on average (0.4% of a typical barrier), and by at most 3.", "separate_reactants": {"about": "The zero of every level is the cluster alone at 1 mol/L, and the etchant together with its waters at 13.8 mol/L, which is pure water's 55.3 shared among such clusters, each in the continuum.", "cluster": {"centre": "Si1", "centre's_charge": 0.74, "centre's_neighbours": [{"atoms": "Si1–Br2", "group": "Br, which leaves", "length_ang": 2.266, "bond_order": 0.91, "charge": -0.33, "hydrogen_bonds_accepted": 0}, {"atoms": "Si1–H3", "group": "H", "length_ang": 1.477, "bond_order": 0.93, "charge": -0.14, "angle_from_the_leaving_atom": 107}, {"atoms": "Si1–H4", "group": "H", "length_ang": 1.477, "bond_order": 0.93, "charge": -0.14, "angle_from_the_leaving_atom": 107}, {"atoms": "Si1–H5", "group": "H", "length_ang": 1.477, "bond_order": 0.93, "charge": -0.14, "angle_from_the_leaving_atom": 107}], "highest_filled_eV": -10.611, "lowest_empty_eV": 0.806}, "etchant_with_its_waters": {"molecules": "4 H₂O", "highest_filled_eV": -11.552}}, "mechanism": "associative: the centre takes a new group, and the bond breaks afterwards", "lowest_path_found": [{"point": "the reactants' complex", "molecules": "SiH₃Br + 4 H₂O", "free_energy_at_25_C_kJ_per_mol": {"ωB97M-V": 21.3, "PBE0-D3(BJ)": 19.8, "r²SCAN-D4": 20.6, "LC-ωPBE-D3(BJ)": 20.0, "CCSD(T)": 22.9, "ωB97M-V in C-PCM": 24.7}, "energy_without_thermal_terms_by_ωB97M-V_kJ_per_mol": -12.7, "centre": "Si1", "centre's_charge": 0.73, "centre's_neighbours": [{"atoms": "Si1–Br2", "group": "Br, which leaves", "length_ang": 2.268, "bond_order": 0.91, "charge": -0.32, "hydrogen_bonds_accepted": 0}, {"atoms": "Si1–H7", "group": "H", "length_ang": 1.475, "bond_order": 0.93, "charge": -0.14, "angle_from_the_leaving_atom": 107}, {"atoms": "Si1–H8", "group": "H", "length_ang": 1.475, "bond_order": 0.93, "charge": -0.14, "angle_from_the_leaving_atom": 107}, {"atoms": "Si1–H9", "group": "H", "length_ang": 1.477, "bond_order": 0.93, "charge": -0.13, "angle_from_the_leaving_atom": 107}], "imaginary_modes_counted_as_real_per_cm": ["20i"]}, {"point": "held point 1", "what": "No lower saddle was found for this part, in which Si1–O5 forms. In its place this is the structure relaxed with Si1–O5 held apart, from which DFT falls to the bonded side when it's let go.", "force_left_on_that_bond_eV_per_ang": 0.05, "free_energy_at_25_C_kJ_per_mol": {"ωB97M-V": 19.6, "PBE0-D3(BJ)": 19.1, "r²SCAN-D4": 18.9, "LC-ωPBE-D3(BJ)": 19.2, "CCSD(T)": 21.0, "ωB97M-V in C-PCM": 21.7}, "energy_without_thermal_terms_by_ωB97M-V_kJ_per_mol": -12.7, "note": "By ωB97M-V, with the thermal terms, it lies under a neighbouring minimum, and so is no barrier from that side.", "centre": "Si1", "centre's_charge": 0.72, "centre's_neighbours": [{"atoms": "Si1–Br2", "group": "Br, which leaves", "length_ang": 2.273, "bond_order": 0.9, "charge": -0.33, "hydrogen_bonds_accepted": 0}, {"atoms": "Si1–O5", "group": "OH₂", "length_ang": 3.368, "bond_order": 0, "charge": -0.79, "hydrogen_bonds_accepted": 1, "angle_from_the_leaving_atom": 179}, {"atoms": "Si1–H7", "group": "H", "length_ang": 1.476, "bond_order": 0.93, "charge": -0.14, "angle_from_the_leaving_atom": 107}, {"atoms": "Si1–H8", "group": "H", "length_ang": 1.474, "bond_order": 0.93, "charge": -0.14, "angle_from_the_leaving_atom": 107}, {"atoms": "Si1–H9", "group": "H", "length_ang": 1.476, "bond_order": 0.93, "charge": -0.14, "angle_from_the_leaving_atom": 107}], "other_imaginary_modes_counted_as_real_per_cm": ["8i"]}, {"point": "intermediate 1", "what": "an adduct", "molecules": "SiH₅OBr + 3 H₂O", "free_energy_at_25_C_kJ_per_mol": {"ωB97M-V": 4.9, "PBE0-D3(BJ)": 4.5, "r²SCAN-D4": 3.0, "LC-ωPBE-D3(BJ)": 8.2, "CCSD(T)": 10.9, "ωB97M-V in C-PCM": -0.9}, "energy_without_thermal_terms_by_ωB97M-V_kJ_per_mol": -36.9, "centre": "Si1", "centre's_charge": 0.87, "centre's_neighbours": [{"atoms": "Si1–Br2", "group": "Br, which leaves", "length_ang": 2.684, "bond_order": 0.43, "charge": -0.69, "hydrogen_bonds_accepted": 0}, {"atoms": "Si1–O5", "group": "OH₂", "length_ang": 1.855, "bond_order": 0.44, "charge": -0.73, "hydrogen_bonds_accepted": 0, "angle_from_the_leaving_atom": 177}, {"atoms": "Si1–H7", "group": "H", "length_ang": 1.472, "bond_order": 0.92, "charge": -0.17, "angle_from_the_leaving_atom": 86}, {"atoms": "Si1–H8", "group": "H", "length_ang": 1.47, "bond_order": 0.93, "charge": -0.16, "angle_from_the_leaving_atom": 86}, {"atoms": "Si1–H9", "group": "H", "length_ang": 1.47, "bond_order": 0.93, "charge": -0.16, "angle_from_the_leaving_atom": 86}]}, {"point": "saddle 1", "what": "Between the two ends of its descents, Si1–Br2 breaks and H15 moves from O5 to O4.", "unstable_mode_per_cm": "498i", "that_mode_mostly_changes": ["O4–H15", "O5–H15"], "free_energy_at_25_C_kJ_per_mol": {"ωB97M-V": 10.5, "PBE0-D3(BJ)": 10.2, "r²SCAN-D4": 5.5, "LC-ωPBE-D3(BJ)": 13.5, "CCSD(T)": 21.7, "ωB97M-V in C-PCM": 2.4}, "energy_without_thermal_terms_by_ωB97M-V_kJ_per_mol": -23.7, "centre": "Si1", "centre's_charge": 0.96, "centre's_neighbours": [{"atoms": "Si1–Br2", "group": "Br, which leaves", "length_ang": 3.118, "bond_order": 0.21, "charge": -0.86, "hydrogen_bonds_accepted": 0}, {"atoms": "Si1–O5", "group": "OH₂", "length_ang": 1.733, "bond_order": 0.58, "charge": -0.79, "hydrogen_bonds_accepted": 0, "angle_from_the_leaving_atom": 177}, {"atoms": "Si1–H7", "group": "H", "length_ang": 1.472, "bond_order": 0.93, "charge": -0.17, "angle_from_the_leaving_atom": 78}, {"atoms": "Si1–H8", "group": "H", "length_ang": 1.47, "bond_order": 0.94, "charge": -0.15, "angle_from_the_leaving_atom": 78}, {"atoms": "Si1–H9", "group": "H", "length_ang": 1.472, "bond_order": 0.93, "charge": -0.17, "angle_from_the_leaving_atom": 78}], "other_changing_bonds": [{"atoms": "O4–H15", "length_ang": 1.222, "bond_order": 0.4}, {"atoms": "O5–H15", "length_ang": 1.19, "bond_order": 0.43}]}, {"point": "the products' complex", "molecules": "SiH₄O + Br⁻ + H₃O⁺ + 2 H₂O", "free_energy_at_25_C_kJ_per_mol": {"ωB97M-V": -22.1, "PBE0-D3(BJ)": -25.6, "r²SCAN-D4": -30.6, "LC-ωPBE-D3(BJ)": -19.9, "CCSD(T)": -14.9, "ωB97M-V in C-PCM": -24.3}, "energy_without_thermal_terms_by_ωB97M-V_kJ_per_mol": -58.9, "centre": "Si1", "centre's_charge": 1.03, "centre's_neighbours": [{"atoms": "Si1–Br2", "group": "Br, which leaves", "length_ang": 4.253, "bond_order": 0, "charge": -0.8, "hydrogen_bonds_accepted": 2}, {"atoms": "Si1–O6", "group": "OH", "length_ang": 1.668, "bond_order": 0.72, "charge": -0.88, "hydrogen_bonds_accepted": 1}, {"atoms": "Si1–H7", "group": "H", "length_ang": 1.483, "bond_order": 0.92, "charge": -0.18}, {"atoms": "Si1–H8", "group": "H", "length_ang": 1.483, "bond_order": 0.91, "charge": -0.18}, {"atoms": "Si1–H9", "group": "H", "length_ang": 1.479, "bond_order": 0.94, "charge": -0.16}], "imaginary_modes_counted_as_real_per_cm": ["31i"]}], "barrier": {"at_25_C_kJ_per_mol": {"ωB97M-V": 21.3, "PBE0-D3(BJ)": 19.8, "r²SCAN-D4": 20.6, "LC-ωPBE-D3(BJ)": 20.0, "CCSD(T)": 22.9, "ωB97M-V in C-PCM": 24.7}, "range_over_the_methods_kJ_per_mol": 4.9, "that_range_as_percent_of_ωB97M-V's_barrier": 23, "by_ωB97M-V_it_runs": "from the separate reactants to the reactants' complex", "its_parts_by_ωB97M-V_kJ_per_mol": {"energy_in_a_vacuum": -8.7, "the_continuum": -3.9, "zero_point_energy": 2.9, "thermal_enthalpy": 5.2, "minus_T_times_entropy": 25.8}, "the_same_rise_by_the_structures'_B3LYP-D4_kJ_per_mol": 23.7}, "rates": [{"celsius": 25, "barrier_by_ωB97M-V_kJ_per_mol": 21.3, "log10_of_the_rate_per_second_in_pure_water": {"ωB97M-V": 9.1, "PBE0-D3(BJ)": 9.3, "r²SCAN-D4": 9.2, "LC-ωPBE-D3(BJ)": 9.3, "CCSD(T)": 8.8, "ωB97M-V in C-PCM": 8.5}}, {"celsius": 80, "barrier_by_ωB97M-V_kJ_per_mol": 27.2, "log10_of_the_rate_per_second_in_pure_water": {"ωB97M-V": 8.8, "PBE0-D3(BJ)": 9.1, "r²SCAN-D4": 9.0, "LC-ωPBE-D3(BJ)": 9.0, "CCSD(T)": 8.6, "ωB97M-V in C-PCM": 8.3}}, {"celsius": 160, "barrier_by_ωB97M-V_kJ_per_mol": 35.7, "log10_of_the_rate_per_second_in_pure_water": {"ωB97M-V": 8.6, "PBE0-D3(BJ)": 8.8, "r²SCAN-D4": 8.7, "LC-ωPBE-D3(BJ)": 8.8, "CCSD(T)": 8.2, "ωB97M-V in C-PCM": 8.2}}], "net_reaction": {"about": "That bond's reaction with the neutral reagent, between separate molecules in the continuum with no explicit water, each at 1 mol/L but for water, which is pure. Against eight measured equilibria, ωB97M-V's net reactions are 28 kJ/mol (109%) too favourable for the four in which HF replaces a borate's OH, and 6 (47%) off on average for the rest.", "smiles": "O + [SiH3]Br >> Br + O[SiH3]", "free_energy_at_25_C_kJ_per_mol": {"ωB97M-V": 4.6, "PBE0-D3(BJ)": 12.1, "r²SCAN-D4": 4.6, "LC-ωPBE-D3(BJ)": 7.1, "CCSD(T)": 6.7, "ωB97M-V in C-PCM": -2.0}, "energy_without_thermal_terms_by_ωB97M-V_kJ_per_mol": 18.6}, "starts_in_the_search": 11033, "doubts": ["Some of these results are doubtful; see the notes after them."], "series": ["Si–Br, with H or SiH₃ on the centre, in which what changes is the number of SiH₃ groups on the centre", "SiH₃–Br with each etchant"], "structures_ang": {"the separate cluster": ["Si 0.066 -0.167 0.071", "Br -0.707 1.794 -0.762", "H 0.302 0.038 1.514", "H 1.316 -0.482 -0.648", "H -0.977 -1.184 -0.174"], "the reactants' complex": ["Si -0.036 1.229 2.088", "Br -2.145 0.549 2.570", "O -1.821 -0.549 -1.266", "O 2.018 -0.560 -0.724", "O -0.060 -2.171 0.078", "O 0.261 1.026 -2.132", "H 0.845 0.055 2.246", "H -0.047 1.732 0.701", "H 0.301 2.295 3.053", "H -2.437 -0.114 -0.658", "H -1.279 -1.155 -0.700", "H 2.625 -0.986 -1.348", "H 1.468 0.052 -1.274", "H -0.098 -2.191 1.046", "H 0.751 -1.648 -0.141", "H 0.206 1.892 -1.702", "H -0.551 0.543 -1.835"], "held point 1": ["Si -0.850 1.345 1.807", "Br -2.614 2.558 2.568", "O 1.264 0.894 -1.713", "O -0.336 -2.200 0.055", "O 1.723 -0.477 0.619", "O -0.980 -0.639 -2.114", "H 0.352 2.177 2.013", "H -1.106 1.079 0.380", "H -0.816 0.105 2.607", "H 0.432 0.403 -1.932", "H 0.982 1.806 -1.546", "H -0.980 -2.152 0.778", "H 0.426 -1.640 0.349", "H 2.610 -0.866 0.608", "H 1.662 0.060 -0.211", "H -0.827 -1.259 -1.358", "H -0.940 -1.193 -2.909"], "intermediate 1": ["Si -2.166 -0.989 0.846", "Br -4.536 -1.196 2.089", "O 1.634 -0.327 1.241", "O 2.225 1.620 -0.647", "O -0.537 -0.924 -0.039", "O -0.114 0.815 -1.912", "H -2.139 0.396 1.345", "H -2.901 -1.283 -0.392", "H -1.716 -2.070 1.734", "H 1.968 0.367 0.624", "H 2.311 -1.021 1.242", "H 2.230 2.532 -0.314", "H 3.056 1.530 -1.141", "H -0.444 -0.286 -0.828", "H 0.304 -0.772 0.516", "H 0.746 1.166 -1.578", "H 0.081 0.442 -2.786"], "saddle 1": ["Si -1.397 1.570 1.024", "Br -3.290 3.694 2.299", "O 1.600 0.520 -1.391", "O -0.406 -2.069 0.528", "O -0.385 0.332 0.356", "O 1.608 -2.284 -1.124", "H -1.990 2.210 -0.162", "H -2.297 0.736 1.832", "H -0.455 2.421 1.769", "H 2.399 0.987 -1.097", "H 1.381 0.908 -2.254", "H 0.364 -2.285 -0.093", "H -0.145 -2.368 1.415", "H 0.350 0.525 -0.296", "H -0.443 -0.847 0.500", "H 1.415 -2.724 -1.967", "H 1.690 -1.327 -1.340"], "the products' complex": ["Si 0.359 -2.546 0.761", "Br 1.556 -0.838 -2.946", "O -2.235 1.461 1.331", "O 0.228 1.343 0.577", "O 0.465 2.071 -1.858", "O 0.978 -1.110 0.181", "H 1.357 -3.632 0.611", "H -0.880 -2.914 0.033", "H 0.064 -2.306 2.190", "H -2.325 1.294 2.284", "H -2.792 0.788 0.906", "H 0.505 0.368 0.516", "H 0.305 1.705 -0.388", "H 1.148 2.748 -1.990", "H 0.824 1.252 -2.283", "H 1.199 -1.061 -0.792", "H -0.752 1.375 0.867"]}, "notes_on_the_results": {"doubts": ["The highest point of the climb is the reactants' complex, and no saddle, so the barrier is only a rough one."]}, "run_times": ["search by a learned potential (OrbMol-v2) plus a model of solvation, 2 runs (12 to 17 atoms): 287 to 1,023 s each on 16 vCPUs (AMD EPYC, Intel Xeon).", "convergence of saddles, with the descents to their ends, by B3LYP-D4 in C-PCM water, in PySCF, 2 runs (17 atoms): 341 to 569 s each on 4 vCPUs (AMD EPYC).", "relaxation of the lowest candidates by B3LYP-D4 in C-PCM water, in PySCF, 8 runs (2 to 17 atoms): 16 to 360 s each on 4 vCPUs (AMD EPYC).", "vibrations by B3LYP-D4 in C-PCM water, in PySCF, 5 runs (17 atoms): 120 to 207 s each on 16 vCPUs (AMD EPYC, Intel Xeon).", "search by a learned potential (OrbMol-v2) plus a model of solvation, 4 runs (2 to 6 atoms): 10 to 18 s each on 4 vCPUs (AMD EPYC, Intel Xeon).", "vibrations by B3LYP-D4 in C-PCM water, in PySCF, 5 runs (2 to 12 atoms): 7 to 235 s each on 4 vCPUs (AMD EPYC, Intel Xeon).", "def2-TZVPD single points in PySCF, in four functionals in SMD water, and in ωB97M-V also in C-PCM and a vacuum, 10 runs (2 to 17 atoms): 16 to 289 s each on 4 vCPUs (AMD EPYC, Intel Xeon)."]}